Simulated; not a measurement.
{"material": "amorphous SiO₂/largely crystalline HfO₂ with an oxide layer of 50% Gd and 50% Ge", "family": "dipole layers between amorphous silica and largely crystalline hafnia", "design": {"dopant": "Ge", "codopant": "Gd", "share": 50}, "added_cations_1e14_per_cm2": {"Gd": 3.63, "Ge": 3.63}, "method": "Learned potentials made this structure. NEP89 quenched the two films, and PET-MAD relaxed them, and then, with every mass set to 25 u, melted the middle of the stack at 5000 K, held it at 3200 K for 4.5 ps, cooled it to 1400 K in 9 ps and then to 100 K, and relaxed it. r²SCAN in VASP at 420 eV (PAW, Γ point, dipole correction) then relaxed it for up to 12 steps, towards 0.12 eV/Å. Atoms tagged 0 stayed where the potentials put them, and those tagged 2 moved as one body. A threshold shift is the vacuum step of a blank, which is the same stack with a layer of HfO₂, less this stack's. The learned potential is poor for open 4f shells, so it melted Y in place of Gd, and only the DFT relaxation tells the two apart. There Gd is trivalent, with its 4f electrons held in the core, so their levels are left out of the gap. Our DFT code has no PAW file of Eu, Gd or Yb with 4f in the core, so VASP calculated these cells. The undoped ones are our DFT code's.", "check_against_measurements": "This method missed its check: for six elements, differences between mean shifts were 0.32 V off, where 0.25 was allowed and predicting no change gives 0.44. That supports a large change's direction, and not its size. The other quantities are unchecked. Measured with Gd alone, in other stacks: about −0.35 V from a cap of unknown dose, though +0.11 V without the gate's silicon overlayer (Caraveo-Frescas et al., Applied Physics Letters, 2012). No measured shift was compared for Ge.", "limits": "There is no silicon channel, gate metal or fixed charge, and the layer was put at the interface by hand. The potentials have no explicit long-range electrostatics. PET-MAD's energies favour large dipoles more than r²SCAN's do, so it probably exaggerates differences between layers. The slab's free faces can set its gap. The melt's height is fixed by an assumed volume for each oxide, which the added thickness mostly repeats.", "note": "This is one small glass. Its step scatters from glass to glass by 0.6 to 1.2 V, depending on the layer, so only the mean of many is a prediction. A state's shares are of its weight inside VASP's PAW spheres, and another division would give other shares.", "zero_of_the_shifts": "The blank only adds HfO₂ to HfO₂, which should shift nothing, yet its vacuum step lies 0.26 ± 0.05 V from that of the stack with no layer, for an unknown cause. So the zero of these shifts is unsure by about that much, and those from the blank were mostly more negative than the measured ones.", "threshold_shift_of_all_cells_V": {"mean": -0.28, "standard_error": 0.069, "cells": 125, "mean_from_the_stack_with_no_layer": -0.024}, "r2SCAN": {"vacuum_step_hafnia_less_silica_eV": -1.422, "slab_gap_eV": 4.297, "highest_filled_state_shares": {"O": 0.97, "Si": 0.01, "Hf": 0.0, "Gd": 0.03, "Ge": 0.0}, "lowest_empty_state_shares": {"O": 0.29, "Si": 0.01, "Hf": 0.5, "Gd": 0.04, "Ge": 0.15}, "threshold_shift_V": 0.875, "largest_force_left_eV_per_angstrom": 0.392, "dopants": {"Gd": {"effective_coordination_number": 4.17, "oxygen_bond_angstrom": 2.225, "share_of_its_oxygens_on_Si": 0.5, "share_of_its_oxygens_on_Hf": 0.44}, "Ge": {"effective_coordination_number": 4.2, "oxygen_bond_angstrom": 1.789, "share_of_its_oxygens_on_Si": 0.24, "share_of_its_oxygens_on_Hf": 0.65}}, "Si_O_Si_bridges": 42, "oxygens_on_one_Si": 12, "O_O_bonds": 0}, "structure_from_the_learned_potentials": {"cell_angstrom": [10.5, 10.5, 29.0], "elements": "O O Si Si O O O O O Si O O O Si Si Si O O Si O Si O O Si O Si O Si O O O O O O O Si Si O Si O Si Si Si O O O Si Si O Si O O O O Si O O Si O O O O O O Si O O O O O Si O Hf O O O O Hf Hf Hf O O O O O Hf O Hf O Hf O O O O Hf Hf O O Hf O O O Hf Hf Hf O O O O Hf O O Hf O O Hf Hf O O O O O O O O Hf O Hf O O O O Hf O O O Hf Hf O Hf O O Hf O O Gd O O Gd O O O Gd O O O O O Ge O Ge Gd O Ge O Ge", "tags": "0101110001010011111010110011101101100000001000010100000110111011010100112212122211112121211122221212111212221122211211221221111211121221222112121111111111111111111111", "positions_angstrom": [[4.548, 9.423, 6.179], [9.894, 3.439, 9.273], [1.286, 8.733, 8.788], [0.761, 2.612, 9.623], [4.875, 5.598, 15.636], [3.357, 0.788, 10.352], [8.358, 1.677, 8.349], [8.595, 7.397, 7.642], [8.01, 4.345, 7.454], [4.787, 6.414, 10.151], [7.079, 8.586, 5.689], [0.831, 1.559, 10.895], [4.397, 6.359, 8.566], [4.321, 5.8, 7.069], [5.442, 8.499, 11.951], [3.684, 10.39, 13.556], [8.948, 8.849, 9.791], [7.861, 6.555, 12.631], [8.67, 7.704, 13.49], [0.946, 1.65, 8.331], [9.326, 7.413, 9.122], [2.76, 8.645, 8.1], [5.911, 1.27, 9.582], [6.12, 5.401, 16.611], [8.089, 6.135, 5.463], [7.242, 4.876, 6.11], [6.95, 8.888, 11.519], [4.381, 1.805, 9.647], [4.77, 9.877, 12.492], [6.336, 0.711, 5.207], [4.709, 7.972, 10.575], [3.59, 5.594, 10.956], [6.229, 2.314, 7.246], [5.093, 7.371, 13.051], [2.819, 3.565, 12.506], [0.662, 1.818, 6.72], [0.393, 9.435, 6.113], [3.767, 2.085, 8.181], [6.037, 2.273, 5.649], [2.039, 2.406, 6.144], [8.977, 3.139, 7.918], [6.831, 1.205, 8.247], [1.966, 0.335, 11.046], [0.237, 0.528, 5.814], [6.647, 10.227, 7.626], [4.456, 2.57, 5.508], [3.451, 2.866, 6.764], [8.487, 9.396, 11.26], [1.895, 8.942, 5.672], [3.14, 4.042, 10.986], [9.952, 2.892, 6.635], [6.951, 3.549, 5.137], [3.434, 4.455, 7.046], [9.718, 8.455, 5.52], [8.378, 7.651, 6.055], [4.415, 3.184, 10.485], [1.885, 3.732, 9.985], [3.227, 8.516, 6.526], [3.369, 1.971, 18.23], [0.207, 2.775, 13.687], [2.311, 0.146, 12.644], [3.613, 6.975, 6.199], [8.075, 4.126, 11.639], [6.237, 5.809, 10.566], [6.135, 9.835, 6.129], [8.775, 6.235, 10.092], [0.512, 7.299, 8.965], [8.629, 0.474, 11.424], [0.296, 9.447, 7.726], [5.799, 5.492, 6.503], [7.743, 5.653, 11.254], [1.437, 9.538, 10.212], [1.388, 0.153, 22.333], [5.223, 8.908, 21.854], [6.352, 7.084, 19.915], [0.02, 0.157, 23.806], [3.741, 3.653, 20.043], [9.226, 1.903, 23.433], [1.388, 7.153, 22.332], [9.226, 8.902, 23.436], [0.846, 1.959, 18.068], [1.978, 7.385, 16.225], [3.742, 0.113, 19.872], [7.768, 8.883, 14.284], [5.268, 7.156, 23.812], [4.754, 5.429, 19.768], [8.08, 0.153, 23.861], [2.172, 7.172, 18.485], [2.5, 1.903, 22.049], [10.068, 5.401, 19.766], [10.041, 3.686, 16.223], [4.288, 1.004, 14.522], [0.021, 7.156, 23.806], [8.08, 3.654, 23.86], [3.973, 8.902, 23.437], [6.637, 7.154, 22.338], [3.767, 7.283, 19.807], [10.473, 5.409, 21.849], [2.186, 0.25, 18.512], [7.748, 1.904, 22.05], [0.768, 5.554, 18.094], [8.47, 5.469, 18.368], [7.508, 3.561, 18.464], [1.388, 3.654, 22.332], [4.93, 8.985, 19.706], [8.08, 7.152, 23.863], [5.269, 0.155, 23.81], [7.749, 5.404, 22.049], [6.919, 3.978, 16.295], [4.893, 1.905, 19.73], [7.751, 8.903, 22.05], [5.269, 3.655, 23.812], [3.972, 5.403, 23.438], [1.064, 3.677, 20.145], [3.32, 9.005, 17.755], [3.973, 1.902, 23.439], [7.443, 0.07, 18.381], [6.08, 1.904, 18.079], [10.474, 8.908, 21.849], [5.222, 5.408, 21.855], [1.066, 7.074, 20.202], [0.02, 3.655, 23.804], [2.828, 3.654, 23.86], [8.998, 7.122, 20.066], [8.626, 1.873, 18.159], [10.045, 1.869, 19.708], [6.338, 3.561, 20.183], [6.638, 0.152, 22.338], [6.316, 0.232, 20.194], [3.247, 5.394, 18.274], [1.747, 0.142, 16.414], [2.828, 0.153, 23.861], [0.37, 1.989, 15.879], [10.473, 1.908, 21.847], [2.502, 8.904, 22.046], [5.969, 9.23, 18.153], [9.224, 5.403, 23.434], [6.637, 3.654, 22.338], [5.222, 1.909, 21.854], [2.283, 3.651, 18.578], [9.032, 3.623, 19.945], [2.827, 7.153, 23.859], [10.034, 8.861, 19.786], [2.5, 5.404, 22.048], [6.88, 6.815, 16.943], [0.13, 5.723, 15.857], [1.736, 5.334, 14.301], [9.001, 0.105, 19.87], [8.847, 2.305, 12.441], [9.435, 8.601, 12.355], [7.17, 0.259, 16.308], [5.777, 4.914, 18.166], [5.906, 1.938, 15.65], [0.914, 8.906, 18.372], [7.447, 1.461, 14.024], [9.562, 6.985, 14.601], [9.764, 0.462, 15.168], [8.491, 8.686, 18.274], [7.649, 7.109, 18.583], [2.173, 2.828, 15.404], [2.461, 9.092, 16.145], [3.619, 6.666, 14.349], [3.27, 9.044, 14.564], [8.123, 0.003, 14.84], [1.041, 0.293, 20.18], [1.744, 3.62, 13.885]]}, "structure_after_r2SCAN": {"cell_angstrom": [10.5, 10.5, 29.0], "elements": "O O Si Si O O O O O Si O O O Si Si Si O O Si O Si O O Si O Si O Si O O O O O O O Si Si O Si O Si Si Si O O O Si Si O Si O O O O Si O O Si O O O O O O Si O O O O O Si O Hf O O O O Hf Hf Hf O O O O O Hf O Hf O Hf O O O O Hf Hf O O Hf O O O Hf Hf Hf O O O O Hf O O Hf O O Hf Hf O O O O O O O O Hf O Hf O O O O Hf O O O Hf Hf O Hf O O Hf O O Gd O O Gd O O O Gd O O O O O Ge O Ge Gd O Ge O Ge", "tags": "0101110001010011111010110011101101100000001000010100000110111011010100112212122211112121211122221212111212221122211211221221111211121221222112121111111111111111111111", "positions_angstrom": [[4.548, 9.423, 6.179], [9.898, 3.488, 9.246], [1.286, 8.733, 8.788], [0.746, 2.651, 9.603], [4.311, 5.434, 15.001], [3.274, 0.876, 10.353], [8.358, 1.677, 8.349], [8.595, 7.397, 7.642], [8.01, 4.345, 7.454], [4.729, 6.488, 10.139], [7.079, 8.586, 5.689], [0.72, 1.568, 10.824], [4.397, 6.359, 8.566], [4.321, 5.8, 7.069], [5.344, 8.641, 11.809], [3.428, 10.399, 13.38], [8.956, 8.886, 9.707], [7.747, 6.617, 12.539], [8.347, 7.888, 13.366], [0.946, 1.65, 8.331], [9.332, 7.429, 9.099], [2.76, 8.645, 8.1], [5.885, 1.273, 9.573], [5.52, 5.469, 16.045], [8.089, 6.135, 5.463], [7.242, 4.876, 6.11], [6.808, 9.014, 11.238], [4.366, 1.829, 9.65], [4.638, 9.994, 12.394], [6.336, 0.711, 5.207], [4.548, 8.06, 10.481], [3.563, 5.65, 11.028], [6.229, 2.314, 7.246], [5.052, 7.478, 12.878], [2.959, 3.62, 12.601], [0.662, 1.818, 6.72], [0.393, 9.435, 6.113], [3.767, 2.085, 8.181], [6.037, 2.273, 5.649], [2.039, 2.406, 6.144], [8.977, 3.139, 7.918], [6.831, 1.205, 8.247], [1.85, 0.376, 10.944], [0.237, 0.528, 5.814], [6.647, 10.227, 7.626], [4.456, 2.57, 5.508], [3.451, 2.866, 6.764], [8.37, 9.495, 11.087], [1.895, 8.942, 5.672], [3.158, 4.061, 11.033], [9.952, 2.892, 6.635], [6.951, 3.549, 5.137], [3.434, 4.455, 7.046], [9.718, 8.455, 5.52], [8.378, 7.651, 6.055], [4.422, 3.23, 10.47], [1.873, 3.74, 10.075], [3.227, 8.516, 6.526], [2.668, 1.972, 17.678], [0.377, 2.538, 13.392], [2.063, 0.071, 12.508], [3.613, 6.975, 6.199], [8.0, 4.192, 11.567], [6.183, 5.896, 10.505], [6.135, 9.835, 6.129], [8.753, 6.275, 10.067], [0.512, 7.299, 8.965], [8.501, 0.571, 11.195], [0.296, 9.447, 7.726], [5.799, 5.492, 6.503], [7.677, 5.711, 11.179], [1.39, 9.539, 10.176], [0.604, 0.235, 21.701], [4.438, 8.989, 21.222], [5.614, 7.18, 19.293], [-0.765, 0.239, 23.174], [3.025, 3.723, 19.372], [8.441, 1.985, 22.802], [0.603, 7.235, 21.7], [8.441, 8.983, 22.804], [0.148, 1.962, 17.476], [1.468, 7.387, 15.728], [3.014, 0.176, 19.337], [7.22, 8.998, 13.901], [4.484, 7.238, 23.18], [4.028, 5.485, 19.148], [7.295, 0.235, 23.23], [1.478, 7.213, 17.936], [1.716, 1.985, 21.418], [9.352, 5.479, 19.157], [9.299, 3.585, 15.373], [3.74, 1.126, 14.315], [-0.764, 7.238, 23.175], [7.295, 3.736, 23.229], [3.188, 8.984, 22.805], [5.852, 7.235, 21.706], [3.038, 7.326, 19.261], [9.688, 5.491, 21.217], [1.498, 0.292, 17.974], [6.964, 1.985, 21.418], [0.078, 5.579, 17.504], [7.76, 5.555, 17.798], [6.811, 3.67, 17.949], [0.603, 3.735, 21.701], [4.182, 9.045, 19.062], [7.295, 7.234, 23.231], [4.484, 0.237, 23.179], [6.964, 5.486, 21.417], [6.456, 4.133, 15.808], [4.153, 1.974, 19.126], [6.966, 8.984, 21.418], [4.484, 3.737, 23.18], [3.188, 5.485, 22.806], [0.341, 3.728, 19.467], [2.672, 9.044, 17.342], [3.188, 1.984, 22.807], [6.742, 0.178, 17.85], [5.402, 2.028, 17.521], [9.689, 8.99, 21.218], [4.438, 5.49, 21.223], [0.309, 7.136, 19.595], [-0.765, 3.736, 23.173], [2.043, 3.736, 23.229], [8.28, 7.221, 19.444], [7.93, 2.003, 17.62], [9.344, 1.978, 19.109], [5.582, 3.674, 19.606], [5.853, 0.234, 21.707], [5.57, 0.322, 19.598], [2.559, 5.48, 17.666], [1.192, 0.143, 15.828], [2.043, 0.235, 23.229], [-0.143, 1.999, 15.374], [9.688, 1.99, 21.216], [1.717, 8.986, 21.414], [5.284, 9.351, 17.555], [8.44, 5.485, 22.803], [5.852, 3.736, 21.706], [4.437, 1.99, 21.222], [1.618, 3.705, 17.856], [8.311, 3.726, 19.397], [2.042, 7.235, 23.228], [9.319, 8.956, 19.158], [1.716, 5.486, 21.416], [6.147, 6.936, 16.365], [-0.368, 5.635, 15.294], [1.251, 5.412, 13.698], [8.293, 0.2, 19.276], [8.698, 2.32, 12.355], [9.219, 8.755, 12.288], [6.637, 0.431, 15.81], [5.084, 4.974, 17.564], [5.416, 2.197, 15.157], [0.233, 8.971, 17.775], [6.855, 1.576, 13.498], [9.154, 7.38, 14.638], [9.182, 0.694, 14.43], [7.786, 8.81, 17.683], [6.955, 7.222, 17.99], [1.628, 3.365, 15.567], [1.936, 9.078, 15.673], [3.263, 6.7, 13.693], [3.047, 9.02, 14.293], [7.52, 0.145, 14.334], [0.294, 0.355, 19.582], [1.639, 3.703, 13.778]]}, "run_times": ["melt and quench of 2 cells with the learned potential PET-MAD, 64 runs (166 atoms): 2,104 to 4,694 s each on 4 vCPUs (AMD EPYC, Intel Xeon).", "r²SCAN relaxation in VASP, 128 runs (166 atoms): 551 to 18,823 s each on 16 vCPUs (AMD EPYC, Intel Xeon).", "HSE06 single point in VASP, 4 runs (166 atoms): 1,430 to 2,333 s each on 16 vCPUs (AMD EPYC, Intel Xeon)."]}